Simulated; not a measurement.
{"formula": "Ba2Ag6AuZn", "space_group": "C2/m", "property": "Mössbauer parameters", "of": {"nucleus": "197Au"}, "method": {"name": "r²SCAN", "program": "dft", "known_error": "Those of linear gold(I) were 11 to 38% too small, and those of square-planar gold(III) up to 1.9 mm/s off, most of all where the measured one is near zero."}, "notes": ["Spin–orbit coupling is left out, which can move the gradients at and beside Au. In our tests it moved some heavy elements' by next to nothing, and Bi's in Bi₂Se₃ by over half.", "The line was fitted to shifts from −1.47 to +2.45 mm/s, so one outside that range may be further off."], "values": {"sites": {"Au": {"isomer_shift_mm_per_s": null, "quadrupole_splitting_mm_per_s": -3.14, "Vzz_1e21_V_per_m2": -29.4, "asymmetry": 0.23, "Vzz_axis": "at 32° to its shortest bond (to Ag)"}}}, "structure": {"cell": {"a": 13.127, "b": 5.621, "c": 9.142, "beta": 131.41}, "sites": [["Ba", "4i", 0.2668, 0, 0.817], ["Ag", "4i", 0.2504, 0, 0.4049], ["Ag", "8j", 0.0202, 0.2477, 0.2833], ["Au", "2a", 0, 0, 0], ["Zn", "2d", 0, 0.5, 0.5]], "relaxed_in": "r²SCAN", "starting_structure": "a calculated one from the Alexandria database"}, "ground_state": {"method": "r²SCAN", "program": "dft", "energy_above_hull_meV_per_atom": 92, "magnetic_order": "none"}, "notes_on_the_results": {"notes": ["The parameters are for atoms at rest. Velocities are for the γ ray of 77.3 keV. The splitting has the sign of eQVzz, for the ground level's tabulated quadrupole moment Q of +547 mb (Stone, IAEA, INDC(NDS)-0833, 2021).", "At Au the isomer shift comes out as +3.67 mm/s.", "By Löwdin's projections in the DFT code, Au's d orbitals hold 9.76 electrons, and dxy + dx²−y² − (dxz + dyz)/2 − dz² is +0.03, with z along the axis of Vzz. These counts move charge from anions to cations, so they compare only between sites with like neighbours, and to about 0.03 electron. A positive imbalance makes Vzz more positive, but uneven p orbitals, which aren't counted, often outweigh it.", "The isomer shift is against a source in Pt, from the density at the nucleus by a straight line that is fitted to the measured shifts of 12 sites. It misses those by nearly a fifth of their range, so the shift isn't given as a value."]}, "run_times": {"this_property": ["r²SCAN single point with electric field gradients (10 atoms, 1,620 k-points): 60 s on 16 vCPUs (Intel Xeon).", "r²SCAN single point with electric field gradients on a coarser k-mesh as a check (10 atoms, 768 k-points): 78 s on 16 vCPUs (Intel Xeon).", "r²SCAN single point (10 atoms, 360 k-points): 34 s on 16 vCPUs (Intel Xeon).", "Together these used 46 vCPU-minutes."]}}